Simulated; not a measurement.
{"material": "amorphous SiO₂/largely crystalline HfO₂ with an oxide layer of 75% Y and 25% Mg", "family": "dipole layers between amorphous silica and largely crystalline hafnia", "design": {"dopant": "Mg", "codopant": "Y", "share": 75}, "added_cations_1e14_per_cm2": {"Mg": 1.81, "Y": 5.44}, "method": "Learned potentials made this structure. NEP89 quenched the two films, and PET-MAD relaxed them, and then, with every mass set to 25 u, melted the middle of the stack at 5000 K, held it at 3200 K for 4.5 ps, cooled it to 1400 K in 9 ps and then to 100 K, and relaxed it. r²SCAN at 500 eV (PAW, Γ point, dipole correction) then relaxed it for up to 12 steps, towards 0.12 eV/Å. Atoms tagged 0 stayed where the potentials put them, and those tagged 2 moved as one body. The undoped stacks' and crystalline oxides' values were calculated beforehand in the DFT code, with the same PAW files. A threshold shift is the vacuum step of a blank, which is the same stack with a layer of HfO₂, less this stack's.", "check_against_measurements": "This method missed its check: for six elements, differences between mean shifts were 0.32 V off, where 0.25 was allowed and predicting no change gives 0.44. That supports a large change's direction, and not its size. The other quantities are unchecked. Measured with Y alone, in other stacks: −0.14 V for 0.1 nm of its oxide, and −0.22 V for 0.7 nm (Zheng et al., IEEE Transactions on Electron Devices, 2022).", "limits": "There is no silicon channel, gate metal or fixed charge, and the layer was put at the interface by hand. The potentials have no explicit long-range electrostatics. PET-MAD's energies favour large dipoles more than r²SCAN's do, so it probably exaggerates differences between layers. The slab's free faces can set its gap. The melt's height is fixed by an assumed volume for each oxide, which the added thickness mostly repeats.", "note": "This is one small glass. Its step scatters from glass to glass by 0.6 to 1.2 V, depending on the layer, so only the mean of many is a prediction. A state's shares are as the DFT code divides it among the atoms, and another division would give other shares.", "zero_of_the_shifts": "The blank only adds HfO₂ to HfO₂, which should shift nothing, yet its vacuum step lies 0.26 ± 0.05 V from that of the stack with no layer, for an unknown cause. So the zero of these shifts is unsure by about that much, and those from the blank were mostly more negative than the measured ones.", "threshold_shift_of_all_cells_V": {"mean": -0.417, "standard_error": 0.074, "cells": 127, "mean_from_the_stack_with_no_layer": -0.151}, "r2SCAN": {"vacuum_step_hafnia_less_silica_eV": -0.834, "slab_gap_eV": 3.887, "highest_filled_state_shares": {"O": 0.95, "Si": 0.02, "Hf": 0.0, "Y": 0.01, "Mg": 0.01}, "lowest_empty_state_shares": {"O": 0.53, "Si": 0.01, "Hf": 0.29, "Y": 0.17, "Mg": 0.0}, "threshold_shift_V": -1.027, "largest_force_left_eV_per_angstrom": 0.073, "dopants": {"Mg": {"effective_coordination_number": 3.47, "oxygen_bond_angstrom": 1.946, "share_of_its_oxygens_on_Si": 0.43, "share_of_its_oxygens_on_Hf": 0.43}, "Y": {"effective_coordination_number": 5.48, "oxygen_bond_angstrom": 2.271, "share_of_its_oxygens_on_Si": 0.28, "share_of_its_oxygens_on_Hf": 0.68}}, "Si_O_Si_bridges": 45, "oxygens_on_one_Si": 6, "O_O_bonds": 0}, "structure_from_the_learned_potentials": {"cell_angstrom": [10.5, 10.5, 29.0], "elements": "O O O O Si O Si O O O O O Si O O Si Si Si O Si Si O O O Si O Si O O Si O O O Si O O O O O Si Si O O Si O O O O O Si Si O O O O O O Si Si O Si O O O Si Si O O Si O O Si O Hf Hf O O O O O O O O O O O O Hf O O Hf Hf O O O Hf Hf O O Hf O Hf Hf O Hf Hf Hf Hf O O Hf O Hf O O O O O O O O O O Hf O O O O Hf Hf Hf Hf O O O O Hf O Hf O O Hf O O Y O Y Mg O Y O Y O O Y O O O O Mg Y O O", "tags": "0100111100100001010001101111000100100000111011001000101111110001101011012121122222111221122212221112111211211122221211112111212221121222222121111111111111111111111", "positions_angstrom": [[7.958, 3.794, 7.691], [6.155, 8.462, 10.078], [5.118, 6.359, 5.391], [9.864, 5.05, 6.14], [2.924, 9.649, 9.601], [0.491, 1.65, 12.085], [2.848, 4.413, 11.178], [10.05, 7.197, 12.802], [9.252, 0.925, 7.842], [0.346, 1.408, 5.71], [3.67, 5.872, 11.188], [6.62, 9.999, 7.705], [1.799, 3.466, 8.654], [5.679, 4.941, 7.48], [5.818, 0.955, 5.532], [0.679, 8.056, 12.016], [1.825, 1.175, 6.387], [6.092, 8.628, 11.69], [1.164, 7.209, 6.598], [4.845, 2.131, 6.083], [5.746, 4.946, 5.847], [6.378, 3.72, 9.782], [6.603, 2.141, 11.877], [1.703, 10.051, 6.393], [0.851, 1.333, 10.47], [6.039, 10.218, 11.998], [8.525, 6.901, 12.271], [6.071, 4.485, 12.42], [5.318, 7.782, 7.721], [0.31, 5.913, 7.172], [3.46, 8.271, 6.046], [3.519, 3.352, 12.194], [8.858, 8.914, 8.872], [5.643, 9.071, 8.654], [3.284, 8.587, 10.738], [2.117, 8.838, 8.471], [7.311, 4.863, 5.382], [4.976, 3.59, 5.331], [1.847, 2.175, 7.675], [2.095, 8.552, 6.873], [9.542, 7.528, 9.501], [0.451, 9.584, 12.471], [7.633, 0.53, 9.99], [9.296, 1.217, 6.213], [0.376, 7.904, 10.413], [3.046, 3.872, 9.586], [4.357, 10.012, 8.972], [9.771, 6.56, 8.197], [8.615, 6.76, 10.629], [6.4, 3.652, 8.164], [5.002, 7.804, 6.121], [8.697, 2.614, 5.637], [10.192, 0.285, 10.089], [8.28, 0.032, 5.664], [0.738, 2.755, 9.744], [8.55, 3.867, 11.375], [1.332, 4.76, 11.488], [8.928, 0.023, 9.13], [7.27, 0.706, 11.556], [2.087, 7.512, 12.608], [6.719, 10.214, 6.068], [3.318, 1.574, 5.809], [5.481, 2.404, 7.593], [5.619, 4.176, 15.293], [10.142, 0.426, 12.865], [8.514, 4.124, 6.195], [2.222, 0.482, 10.207], [6.064, 8.851, 5.443], [6.99, 3.716, 11.307], [7.434, 8.118, 12.424], [1.253, 4.799, 7.904], [3.449, 7.342, 11.741], [6.285, 2.429, 21.846], [7.598, 8.065, 16.529], [7.75, 2.427, 23.238], [4.542, 5.628, 17.572], [7.415, 2.773, 18.117], [1.032, 5.93, 21.849], [1.032, 9.434, 21.845], [1.035, 2.433, 21.855], [9.008, 9.443, 21.648], [3.796, 7.683, 23.604], [4.388, 2.838, 17.565], [5.066, 0.794, 20.044], [1.985, 2.722, 19.146], [6.602, 4.175, 23.668], [3.759, 9.444, 21.649], [4.351, 9.494, 19.338], [0.121, 9.504, 17.951], [3.794, 4.181, 23.615], [5.172, 7.678, 22.139], [7.755, 5.926, 23.237], [10.154, 2.417, 17.918], [1.357, 7.682, 23.657], [9.01, 2.43, 21.656], [5.166, 0.68, 22.138], [3.923, 6.057, 19.464], [5.772, 7.694, 15.716], [10.464, 7.851, 19.963], [10.416, 0.683, 22.14], [5.387, 9.986, 17.706], [3.618, 4.272, 16.13], [9.104, 9.319, 19.476], [6.608, 7.678, 23.664], [0.693, 4.25, 18.41], [3.615, 7.639, 16.138], [7.755, 9.431, 23.234], [1.069, 0.927, 18.362], [9.33, 8.108, 15.552], [10.281, 0.719, 19.999], [2.504, 5.93, 23.234], [6.282, 9.429, 21.849], [2.503, 2.431, 23.243], [9.042, 4.182, 23.611], [9.982, 3.994, 19.979], [1.35, 0.68, 23.667], [5.803, 1.339, 15.636], [3.716, 5.959, 14.968], [5.037, 7.665, 20.003], [10.398, 4.156, 14.188], [9.042, 0.679, 23.613], [1.572, 7.292, 16.252], [4.784, 4.232, 19.942], [8.859, 2.277, 19.516], [6.599, 0.68, 23.663], [2.986, 0.382, 18.653], [3.792, 0.683, 23.611], [1.354, 4.184, 23.669], [10.42, 7.683, 22.136], [3.922, 2.404, 19.467], [0.987, 7.434, 18.173], [10.418, 4.179, 22.143], [1.983, 5.758, 19.082], [9.009, 5.932, 21.652], [9.046, 7.684, 23.605], [3.762, 5.928, 21.652], [2.503, 9.434, 23.233], [3.759, 2.435, 21.657], [5.167, 4.176, 22.143], [7.907, 8.133, 18.472], [6.283, 5.926, 21.852], [6.828, 0.86, 17.268], [3.121, 8.026, 18.3], [1.667, 4.043, 16.558], [3.765, 0.702, 16.278], [8.104, 10.164, 16.464], [6.543, 4.55, 17.249], [10.251, 4.024, 12.198], [7.791, 5.961, 16.239], [9.971, 6.044, 15.266], [8.106, 5.906, 13.439], [1.039, 2.545, 14.948], [1.442, 0.907, 16.438], [7.883, 0.48, 19.168], [5.067, 2.757, 13.529], [10.268, 0.713, 14.425], [10.295, 5.879, 17.605], [8.584, 0.427, 12.442], [3.433, 9.35, 15.349], [10.073, 9.914, 15.935], [6.004, 6.047, 14.141], [3.283, 2.602, 14.94], [4.918, 7.736, 12.449]]}, "structure_after_r2SCAN": {"cell_angstrom": [10.5, 10.5, 29.0], "elements": "O O O O Si O Si O O O O O Si O O Si Si Si O Si Si O O O Si O Si O O Si O O O Si O O O O O Si Si O O Si O O O O O Si Si O O O O O O Si Si O Si O O O Si Si O O Si O O Si O Hf Hf O O O O O O O O O O O O Hf O O Hf Hf O O O Hf Hf O O Hf O Hf Hf O Hf Hf Hf Hf O O Hf O Hf O O O O O O O O O O Hf O O O O Hf Hf Hf Hf O O O O Hf O Hf O O Hf O O Y O Y Mg O Y O Y O O Y O O O O Mg Y O O", "tags": "0100111100100001010001101111000100100000111011001000101111110001101011012121122222111221122212221112111211211122221211112111212221121222222121111111111111111111111", "positions_angstrom": [[7.958, 3.794, 7.691], [6.162, 8.456, 10.065], [5.118, 6.359, 5.391], [9.864, 5.05, 6.14], [2.929, 9.644, 9.597], [0.499, 1.6, 12.052], [2.925, 4.414, 11.079], [10.039, 7.171, 12.734], [9.252, 0.925, 7.842], [0.346, 1.408, 5.71], [3.748, 5.872, 11.09], [6.62, 9.999, 7.705], [1.799, 3.466, 8.654], [5.679, 4.941, 7.48], [5.818, 0.955, 5.532], [0.698, 8.003, 11.969], [1.825, 1.175, 6.387], [6.082, 8.628, 11.673], [1.164, 7.209, 6.598], [4.845, 2.131, 6.083], [5.746, 4.946, 5.847], [6.344, 3.683, 9.764], [6.718, 2.128, 11.85], [1.703, 10.051, 6.393], [0.871, 1.318, 10.444], [6.022, 10.223, 11.954], [8.505, 6.905, 12.209], [6.108, 4.455, 12.343], [5.318, 7.782, 7.721], [0.31, 5.913, 7.172], [3.46, 8.271, 6.046], [3.577, 3.31, 12.034], [8.858, 8.914, 8.872], [5.643, 9.071, 8.654], [3.272, 8.581, 10.73], [2.117, 8.838, 8.471], [7.311, 4.863, 5.382], [4.976, 3.59, 5.331], [1.847, 2.175, 7.675], [2.095, 8.552, 6.873], [9.538, 7.53, 9.48], [0.51, 9.538, 12.428], [7.622, 0.536, 9.929], [9.296, 1.217, 6.213], [0.384, 7.876, 10.369], [3.095, 3.87, 9.494], [4.357, 10.012, 8.972], [9.771, 6.56, 8.197], [8.59, 6.771, 10.577], [6.4, 3.652, 8.164], [5.002, 7.804, 6.121], [8.697, 2.614, 5.637], [10.218, 0.272, 10.05], [8.28, 0.032, 5.664], [0.751, 2.758, 9.752], [8.584, 3.879, 11.204], [1.412, 4.795, 11.378], [8.932, 0.017, 9.115], [7.276, 0.67, 11.497], [2.093, 7.428, 12.546], [6.719, 10.214, 6.068], [3.318, 1.574, 5.809], [5.481, 2.404, 7.593], [5.517, 4.154, 15.13], [10.136, 0.349, 12.768], [8.514, 4.124, 6.195], [2.245, 0.488, 10.192], [6.064, 8.851, 5.443], [7.031, 3.7, 11.244], [7.434, 8.128, 12.392], [1.253, 4.799, 7.904], [3.467, 7.311, 11.695], [6.144, 2.472, 21.491], [7.403, 8.056, 16.294], [7.609, 2.469, 22.884], [4.309, 5.668, 17.249], [7.29, 2.786, 17.786], [0.891, 5.972, 21.494], [0.892, 9.476, 21.491], [0.894, 2.475, 21.501], [8.867, 9.485, 21.293], [3.655, 7.726, 23.25], [4.311, 2.834, 17.258], [4.957, 0.83, 19.698], [1.868, 2.76, 18.803], [6.462, 4.217, 23.313], [3.618, 9.486, 21.294], [4.218, 9.529, 19.018], [-0.018, 9.537, 17.616], [3.654, 4.224, 23.261], [5.031, 7.72, 21.784], [7.614, 5.969, 22.883], [10.031, 2.433, 17.569], [1.217, 7.724, 23.303], [8.87, 2.473, 21.302], [5.025, 0.722, 21.783], [3.741, 6.109, 19.141], [5.586, 7.721, 15.49], [10.334, 7.897, 19.625], [10.276, 0.725, 21.786], [5.238, 10.04, 17.379], [3.488, 4.269, 15.811], [8.966, 9.36, 19.148], [6.467, 7.72, 23.309], [0.564, 4.268, 18.081], [3.446, 7.608, 15.82], [7.614, 9.473, 22.88], [0.954, 0.959, 18.037], [9.125, 8.05, 15.311], [10.141, 0.753, 19.659], [2.364, 5.972, 22.88], [6.141, 9.471, 21.494], [2.362, 2.473, 22.888], [8.901, 4.224, 23.257], [9.846, 4.015, 19.635], [1.21, 0.722, 23.312], [5.703, 1.317, 15.262], [3.621, 5.933, 14.642], [4.891, 7.692, 19.654], [10.311, 4.145, 13.937], [8.901, 0.721, 23.258], [1.401, 7.265, 15.931], [4.678, 4.283, 19.571], [8.74, 2.3, 19.168], [6.458, 0.722, 23.309], [2.843, 0.395, 18.403], [3.652, 0.725, 23.257], [1.213, 4.226, 23.315], [10.279, 7.725, 21.781], [3.791, 2.427, 19.14], [0.836, 7.447, 17.858], [10.278, 4.221, 21.789], [1.809, 5.785, 18.782], [8.868, 5.975, 21.297], [8.906, 7.726, 23.25], [3.621, 5.97, 21.297], [2.363, 9.476, 22.878], [3.619, 2.477, 21.302], [5.026, 4.218, 21.788], [7.731, 8.156, 18.229], [6.142, 5.968, 21.498], [6.692, 0.89, 16.947], [2.96, 8.045, 17.981], [1.536, 4.081, 16.241], [3.652, 0.674, 15.958], [7.927, 10.144, 16.17], [6.318, 4.573, 17.134], [10.285, 4.069, 11.979], [7.535, 5.96, 16.021], [9.838, 5.999, 15.038], [8.087, 5.87, 13.325], [0.945, 2.536, 14.659], [1.439, 0.974, 16.166], [7.755, 0.506, 18.816], [5.095, 2.691, 13.423], [10.152, 0.685, 14.313], [10.125, 5.893, 17.327], [8.598, 0.266, 12.31], [3.281, 9.325, 15.042], [9.854, 9.826, 15.687], [5.978, 5.996, 14.03], [3.194, 2.586, 14.671], [4.915, 7.731, 12.413]]}, "run_times": ["melt and quench of 2 cells with the learned potential PET-MAD, 64 runs (163 atoms): 2,088 to 6,359 s each on 4 vCPUs (AMD EPYC, Intel Xeon).", "r²SCAN relaxation, 127 runs (163 atoms): 118 to 863 s each on 16 vCPUs (AMD EPYC, Intel Xeon).", "HSE06 single point, 4 runs (163 atoms): 732 to 803 s each on 16 vCPUs (AMD EPYC, Intel Xeon)."]}